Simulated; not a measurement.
{"property": "how strain changes a point defect's energies", "host": "fluorite-type CoSi2", "formula": "CoSi2", "defect": "Mo on a site of Co", "symbol": "Mo_Co", "method": "Plane-wave PAW DFT, in a supercell of 96 sites with 6×6×6 k-points, Methfessel–Paxton smearing of 0.2 eV and the defect's own symmetry, at 0 K and without vibrations, dispersion or spin–orbit coupling. It started on that site and was rattled and relaxed, and no other site was searched. PBEsol relaxed the atoms to 0.005 eV/Å without strain, and to 0.01 at each strain of the series. r²SCAN and RPBE each moved the atoms again, without strain. Each method has its own lattice and elastic constants, and its cutoff's middle is 390 eV in PBEsol, 570 eV in r²SCAN and 390 eV in RPBE. Each relaxed cell was searched for lower electronic states of that symmetry. A strained one starts from the unstrained structure and magnetic order, so another form may come lower under strain. Dipoles come from the stress less the perfect supercell's, averaged over the defect's own symmetry.", "known_error": "On about 4×4×4 k-points the main method (PBEsol, or RPBE in Fe, Co and Ni) missed 63 measured volumes of solutes and vacancies in elemental metals by just over 25% of their mean size on average, with every clear sign right, which narrowly fails a mark that was set beforehand. It was worst in iron and for both vacancies that were checked, whose contractions came out about twice the measured ones. No compound was checked. The series' departures from straight lines depend on the k-mesh, and are unsure.", "definitions": "Strain and stress are positive in tension. The conventional cell's a lies along x and its b in the plane of x and y, and tensors are listed as xx, yy, zz, yz, xz and xy. The elastic dipole is minus the formation energy's slope in the strain, with the atoms' chemical potentials fixed. The relaxation volume is that energy's slope in the pressure, where 1 Å³ is 6.24 meV/GPa. It's the crystal's change of volume at a fixed number of sites. An atom's listed neighbours are only its nearest, and may leave out bonds that are over about a tenth longer. Under biaxial strain the crystal is a film on the named plane with a free face, and under uniaxial stress a bar along the named direction with free sides, both by linear elasticity. Slopes are for the printed orientation under each equivalent plane or direction. The series takes at each sign the one that lowers the energy most, as if the defect could turn.", "notes": ["In PBEsol a first series tipped the defect into a form that is 0.05 eV lower even without strain, and all its values are for that form."], "host_crystal": {"space_group": "Fm-3m", "a_b_c_Å": {"PBEsol": [5.312, 5.312, 5.312], "r²SCAN": [5.315, 5.315, 5.315], "RPBE": [5.391, 5.391, 5.391]}, "volume_per_atom_Å3": {"PBEsol": 12.49, "r²SCAN": 12.51, "RPBE": 13.05}, "bulk_modulus_GPa": {"PBEsol": 194, "r²SCAN": 197, "RPBE": 171}, "elastic_constants_in_PBEsol_GPa": {"C11": 263, "C12": 160, "C44": 96}}, "structure_in_PBEsol": {"point_group_within_0.04_Å": "4mm", "in_words": "One Mo has 4 Si at 2.38 Å and 4 Si at 2.66 Å, and lies 0.73 Å from a site of Co, which in the perfect crystal has 8 neighbours at a mean 2.30 Å. The host's other largest moves are Si by 0.41 Å, Si by 0.41 Å, Si by 0.41 Å and Si by 0.41 Å.", "nearest_atoms_Å": ["Mo 0.00 0.00 0.00", "Si -1.61 -1.61 -0.69", "Si 1.61 1.61 -0.69", "Si -1.61 1.61 -0.69", "Si 1.61 -1.61 -0.69", "Si 1.31 1.31 1.92", "Si 1.31 -1.31 1.92", "Si -1.31 -1.31 1.92", "Si -1.31 1.31 1.92"]}, "Bader_charges_and_volumes_in_PBEsol": "Mo -0.18 e and 16.6 Å³; the perfect host's Co -1.17 e and 13.5 Å³; the perfect host's Si +0.58 e and 12.0 Å³", "elastic_dipole_eV": {"PBEsol": [16.1, 16.1, 3.1, 0.0, 0.0, 0.0], "r²SCAN": [16.9, 16.9, 3.3, 0.0, 0.0, 0.0], "RPBE": [14.7, 14.7, 3.2, 0.0, 0.0, 0.0]}, "relaxation_volume_Å3": {"PBEsol": 9.7, "r²SCAN": 10.0, "RPBE": 10.2}, "slopes_of_the_formation_energy": {"meV_per_%_of_biaxial_strain": {"(0 0 1)": {"PBEsol": -284, "r²SCAN": -298, "RPBE": -254}, "(0 1 0), (1 0 0)": {"PBEsol": 5, "r²SCAN": 2, "RPBE": 5}}, "meV_per_%_of_strain_under_uniaxial_stress": {"[1 0 0], [0 1 0]": {"PBEsol": -88, "r²SCAN": -93, "RPBE": -78}, "[0 0 1]": {"PBEsol": 91, "r²SCAN": 94, "RPBE": 81}}}, "agreement_of_the_methods": "Each of the defect's volumes and slopes has 3 methods. Of the 4 that aren't close to zero, they agree on every sign, and their range is a median 15% of the largest size.", "series_in_PBEsol": {"hydrostatic_pressure": {"volume_change_%": [-1.5, 0.0, 1.5], "pressure_GPa": [3.02, 0.0, -2.81], "defect": {"change_in_formation_energy_meV": [179, 0, -174], "mean_distance_from_Mo_to_its_8_nearest_Si_Å": [2.512, 2.523, 2.533]}}, "biaxial_strain_on_(0 0 1)_unless_another_is_named": {"strain_%": [-2.0, -1.0, 0.0, 1.0, 2.0], "stress_GPa": [-4.57, -2.27, 0.0, 2.28, 4.63], "volume_change_per_unit_strain": 0.78, "defect": {"plane": ["(0 1 0)", "(0 1 0)", null, "(0 0 1)", "(0 0 1)"], "change_in_formation_energy_meV": [-18, -8, 0, -278, -542], "mean_distance_from_Mo_to_its_8_nearest_Si_Å": [2.514, 2.519, 2.523, 2.536, 2.549]}}, "uniaxial_stress_along_[1 0 0]_unless_another_is_named": {"strain_%": [-1.0, 0.0, 1.0], "stress_GPa": [-1.47, 0.0, 1.36], "volume_change_per_unit_strain": 0.24, "defect": {"direction": ["[0 0 1]", null, "[1 0 0]"], "change_in_formation_energy_meV": [-93, 0, -88], "mean_distance_from_Mo_to_its_8_nearest_Si_Å": [2.526, 2.523, 2.526]}}}, "run_times": ["PBEsol relaxation, in the DFT code (96 atoms): 47 s on 16 vCPUs (AMD EPYC).", "PBEsol relaxation and search for lower states of the perfect supercell, in the DFT code (96 atoms): 55 s on 16 vCPUs (AMD EPYC).", "PBEsol relaxation and search for lower states, in the DFT code, 2 runs (96 atoms): 465 to 554 s each on 16 vCPUs (AMD EPYC, Intel Xeon).", "PBEsol relaxations and searches for lower states under strain of the perfect supercell, in the DFT code, 5 runs (96 atoms): 101 to 382 s each on 16 vCPUs (AMD EPYC).", "PBEsol relaxations and searches for lower states under strain, in the DFT code, 4 runs (96 atoms): 990 to 2,270 s each on 16 vCPUs (AMD EPYC, Intel Xeon).", "PBEsol relaxations and searches for lower states under strain, in the DFT code, in which at least one calculation stopped for want of memory, 2 runs (96 atoms): 364 to 1,258 s each on 16 vCPUs (AMD EPYC, Intel Xeon).", "PBEsol relaxations and searches for lower states under strain, in the DFT code, 2 runs (96 atoms): 641 to 2,107 s each on 32 vCPUs (AMD EPYC).", "r²SCAN relaxation and search for lower states of the perfect supercell, in the DFT code (96 atoms): 144 s on 16 vCPUs (AMD EPYC).", "r²SCAN relaxation and search for lower states, in the DFT code (96 atoms): 4,139 s on 16 vCPUs (Intel Xeon).", "RPBE relaxation and search for lower states of the perfect supercell, in the DFT code (96 atoms): 84 s on 16 vCPUs (AMD EPYC).", "RPBE relaxation and search for lower states, in the DFT code (96 atoms): 326 s on 16 vCPUs (AMD EPYC)."]}